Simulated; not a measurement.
{"formula": "Ba2CrH6", "space_group": "Fm-3m", "property": "relaxed structure and formation energy", "method": {"name": "r²SCAN", "program": "dft", "known_error": "On magnetic metals in our tests, it missed measured formation enthalpies by 0.08 eV per atom and volumes by 2% on average. Its competing phases and elements may have used any of our builds. Put on one zero, their energies agreed within 0.13 meV per atom in nine of ten, but about one magnetic run in fifty ended in another state."}, "notes": ["A learned potential took the relaxation's first steps, and DFT finished it. No distortion of lower symmetry was looked for, except any that an order of spins or orbitals brings, so the crystal may be unstable against one.", "The hull is built from a list of measured and predicted phases of these elements, in the same method. Most of those were relaxed by a learned potential and then loosely by DFT, which in a few left the potential's cell as it was.", "In our tests the cohesive energies of 22 transition metals missed by 0.4 eV per atom on average, and a compound carries its elements' errors in proportion.", "The states at the Fermi level are averaged over about 0.1 eV.", "The formation energy leaves out zero-point energy, which matters with so much hydrogen.", "The formation energy is relative to bcc Ba, antiferromagnetic bcc Cr and H₂ molecules.", "Our list of phases has no other structure of this formula, so none was compared.", "r²SCAN can give a metal moments that are too large, or that the real one lacks, and can choose the wrong order.", "r²SCAN puts the magnetic metals Cr, Fe and Co too low in energy beside many of their compounds, so this crystal's energy above the hull may be too high."], "structure": {"cell": {"a": 8.064}, "sites": [["Ba", "8c", 0.25, 0.25, 0.25], ["Cr", "4a", 0, 0, 0], ["H", "24e", 0.2199, 0, 0]], "relaxed_in": "r²SCAN", "before_relaxation": {"source": "a calculated one, made by putting other elements into a structure from the Materials Project or the Crystallography Open Database and relaxing it with the learned potential PET-OMat", "space_group": "Fm-3m", "cell": {"a": 8.096}, "sites": [["Ba", "8c", 0.25, 0.25, 0.25], ["Cr", "4a", 0, 0, 0], ["H", "24e", 0.2167, 0, 0]]}}, "values": {"formation_energy_eV_per_atom": -0.479, "energy_above_hull_meV_per_atom": 23, "cohesive_energy_eV_per_atom": 2.88, "band_gap_eV": 0.0, "states_at_fermi_level_per_eV_per_atom": 0.3, "unenhanced_sommerfeld_coefficient_mJ_per_K2_per_mol_of_atoms": 0.7, "density_g_per_cm3": 4.21, "volume_Å3_per_atom": 14.56, "magnetic_order": "ferromagnetic", "kind_of_order_is_decided_in_this_method": true, "net_moment_μB_per_formula_unit": 3.13, "dimensions_of_bonding": 3, "is_polar": false, "nearest_neighbours_Å": {"Cr–H": 1.77, "Ba–H": 2.86}, "neighbours": {"Ba": "12 H at 2.86 Å [BaH₁₂ cuboctahedron]", "Cr": "6 H at 1.77 Å [CrH₆ octahedron]", "H": "1 Cr at 1.77 Å and 4 Ba at 2.86 Å"}, "shortest_distances_of_other_pairs_Å": {"Ba–Cr": 3.49}, "lowest_mixture_of_other_formulas": [{"formula": "Ba2CrH7", "space_group": "C2/c", "share_of_atoms": 0.741, "formation_energy_eV_per_atom": -0.486, "structure_is_by_analogy": true}, {"formula": "BaH2", "space_group": "Pnma", "share_of_atoms": 0.222, "formation_energy_eV_per_atom": -0.637, "structure_is_from": "the Materials Project"}, {"formula": "Cr", "share_of_atoms": 0.037}], "energy_above_that_mixture_meV_per_atom": 23}, "notes_on_the_results": {"notes": ["Through its 12 H, Ba shares faces with 6 Ba and 4 Cr, and corners with 12 Ba. Through its 6 H, Cr shares faces with 8 Ba.", "The relaxed crystal is itself among the listed phases, one from Alexandria.", "Its electrons could fill whole bands, but these overlap the next by at least 1.19 eV."]}, "run_times": {"relaxation_and_ground_state": ["r²SCAN single point, 5 runs (9 atoms): from 4 s (6×6×6 k-mesh, spin-polarised, light settings) to 11 s (8×8×8 k-mesh, spin-polarised, light settings) on 4 vCPUs, summing to 37 s.", "r²SCAN single point (36 atoms, 128 k-points, spin-polarised, light settings): 3 s on one H100 GPU.", "r²SCAN single point (36 atoms, 196 k-points, spin-polarised): 16 s on 16 vCPUs (AMD EPYC).", "r²SCAN relaxation, 3 runs (spin-polarised): from 8 s (9 atoms, 7×7×7 k-mesh, 4 steps) to 22 s (36 atoms, 196 k-points, 4 steps) on 16 vCPUs (AMD EPYC), summing to 44 s.", "r²SCAN single point, 2 runs (18 atoms, 108 k-points, spin-polarised, light settings): 14 s to 2.6 min each on 4 vCPUs (AMD EPYC).", "r²SCAN single point (18 atoms, 360 k-points, spin-polarised): 18 s on 16 vCPUs (AMD EPYC).", "r²SCAN relaxation (18 atoms, 150 k-points, spin-polarised, 4 steps): 28 s on 16 vCPUs (AMD EPYC).", "r²SCAN single point with band energies (9 atoms, 9×9×9 k-mesh, bands at 72 k-points, spin-polarised): 12 s on 4 vCPUs (Intel Xeon 6975P-C).", "Together these used 43 vCPU-minutes and 3 s of an H100."]}}